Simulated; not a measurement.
{"formula": "K8SrTe6", "space_group": "I-42m", "property": "orbital make-up of the electronic states", "method": {"name": "r²SCAN+rVV10, with Löwdin's projections of the states", "program": "our DFT code", "known_error": "In our tests on 61 crystals, our DFT code and VASP agreed within 0.05 eV on a centre and 1 point on a share nine times in ten, but another choice of orbitals often changes a share by 10 to 60% of itself, and typically moves a centre by 0.1 eV, or by 0.3 for an early metal's d and 0.7 for a metal's p."}, "notes": ["Our DFT code projects the states on free atoms' orbitals, made orthogonal by Löwdin's method, and our own script averages over energy, so counts and shares are approximate.", "A shell's centre is the mean energy of the middle 80% of its filled states, over all its element's atoms, and its marks are the means around their 10% and 90% points. Its count includes its share of the bonds, so a formally empty shell has one too.", "Energies are from the Fermi level, and states are counted down to −17 eV. A shell may have gaps between its marks, so its centre is a mean and needn't be a level. Weight in a distant band can pull a mark far out, and the centre too.", "Densities of states are of both spins, and are converged to about 5%, except beside narrow peaks and in dips. Those at the Fermi level are averaged over about 0.1 eV, so beside a steep edge they take in its tail.", "The empty d shell of K isn't projected on, though those of Ca, Sr and Ba are. So the other atoms' figures take in part of that weight, and can read up to about a fifth higher than they would beside one of those three.", "The rest of the states lies in shells that aren't named, such as most elements' outer s, or in no orbital, as between the atoms. Most metals' empty p shells aren't projected on, so their neighbours' counts and shares take in part of that weight.", "The empty d shell of Sr is projected on for the shares, and not for the counts.", "The d shell of Sr is wide enough to take in part of the neighbours' states, so its weight at the Fermi level can be too high.", "These states are calculated without spin–orbit coupling, which would split Te 5p."], "structure": {"cell": {"a": 13.549, "c": 6.093}, "sites": [["K", "16j", 0.089, 0.2759, 0.2628], ["Sr", "2a", 0, 0, 0], ["Te", "4c", 0, 0.5, 0], ["Te", "8i", 0.152, 0.152, 0.766]], "relaxed_in": "r²SCAN+rVV10", "starting_structure": "a calculated one from the Materials Project"}, "values": {"filled_shells": {"K 3p": {"electrons_per_atom": 6.0, "centre_eV": -13.68, "lower_mark_eV": -13.8, "upper_mark_eV": -13.6}, "Te 5s": {"electrons_per_atom": 1.8, "centre_eV": -9.22, "lower_mark_eV": -10.7, "upper_mark_eV": -8.9}, "Te 5p": {"electrons_per_atom": 5.2, "centre_eV": -0.76, "lower_mark_eV": -2.1, "upper_mark_eV": -0.1}}, "states_at_the_fermi_level_per_eV_per_atom": null, "mean_states_per_eV_per_atom_in_ranges_from_the_fermi_level": {"−1.5 to 0 eV": 1.26, "−0.3 to 0 eV": null, "0 to 0.3 eV": null, "0 to 1.5 eV": 0.024}, "shares_at_the_fermi_level_percent": {"Te 5p": 94, "Sr 4d": 2, "the rest": 4}, "states_at_the_fermi_level_per_eV_per_atom_of_its_element": null}, "ground_state": {"method": "r²SCAN+rVV10", "program": "our DFT code", "energy_above_hull_meV_per_atom": 17, "magnetic_order": "none"}, "notes_on_the_results": {"notes": ["No value is given for the states at the Fermi level, or for the mean density of states from −0.3 to 0 eV or from 0 to 0.3 eV, since the k-mesh may be too coarse for them.", "Within 1.5 eV of the Fermi level the density of states, per eV and atom and averaged over about 0.1 eV, is highest (1.99) at −0.20 eV. It stays above half of that from −1.03 to −0.03 eV. Within 1.5 eV of the Fermi level it is lowest (0.021) at +1.40 eV."]}, "run_times": {"this_property": ["Our DFT code, r²SCAN+rVV10 single point with density of states, 2 runs (15 atoms, 6×6×6 k-mesh, 12×12×12 k-mesh for the density of states): 3.4 to 3.9 min each on 16 vCPUs (Intel Xeon).", "Of these, the runs added for the analysis of the shells (methods run: r²SCAN+rVV10) used 54 vCPU-minutes.", "Of these, the runs added for the analysis of the Fermi level (methods run: r²SCAN+rVV10) used 62 vCPU-minutes.", "A calculation may also rest on runs that weren't added for it."]}}